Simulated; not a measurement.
{"formula": "MgFeVMo3O14", "space_group": "P2_1", "property": "relaxed structure and formation energy", "method": {"name": "r²SCAN+U (U = 2.5 eV on Fe, 1 eV on V and 2.7 eV on Mo)", "program": "dft", "known_error": "On oxides and halides with a U in our tests, it missed measured formation enthalpies by 0.03 eV per atom and volumes by 1% on average. Its competing phases and elements may have used any of our builds. Put on one zero, their energies agreed within 0.13 meV per atom in nine of ten, but about one magnetic run in fifty ended in another state."}, "notes": ["A learned potential took the relaxation's first steps, and DFT finished it. No distortion of lower symmetry was looked for, except any that an order of spins or orbitals brings, so the crystal may be unstable against one.", "The hull is built from a list of measured and predicted phases of these elements, in the same method. Most of those were relaxed by a learned potential and then loosely by DFT, which in a few left the potential's cell as it was.", "The energies of the metals with a U, and of O₂, F₂ and Cl₂, each have a shift that is fitted to measured formation enthalpies.", "A label such as Mo1 counts that element's sites, in the structure's order.", "Our list of phases has no other structure of this formula, so none was compared.", "The relaxed crystal is itself among the listed phases, one from the Materials Project.", "In our tests on oxides, the gap in r²SCAN with a U missed measured ones by 0.5 eV on average, and was about as often too wide as too narrow.", "r²SCAN+U can choose the wrong magnetic order, or give one to a crystal that really has none."], "values": {"formation_energy_eV_per_atom": -2.088, "energy_above_hull_meV_per_atom": 16, "band_gap_eV": 2.71, "gap_is_direct": false, "least_direct_gap_eV": 2.75, "density_g_per_cm3": 3.62, "volume_Å3_per_atom": 14.74, "magnetic_order": "antiferromagnetic", "kind_of_order_is_decided_in_this_method": true, "net_moment_μB_per_formula_unit": 0.0, "dimensions_of_bonding": 3, "is_polar": true, "nearest_neighbours_Å": {"V–O": 1.61, "Mo–O": 1.69, "Fe–O": 1.94, "Mg–O": 2.0}, "neighbours": {"Mg": "6 O at 2.00 to 2.09 Å [MgO₆ octahedron, angles 79 to 99°]", "Fe": "6 O at 1.94 to 2.07 Å [FeO₆ octahedron, angles 81 to 99°]", "V": "4 O at 1.61 to 1.85 Å [VO₄ tetrahedron, uneven bonds]", "Mo1, Mo2 and Mo3": "4 O at 1.69 to 1.87 Å [MoO₄ tetrahedron, uneven bonds, angles 106 to 114°]", "O1, O10 and O13": "1 Mo at 1.75 Å and 1 Fe at 1.98 to 2.07 Å (Mo–O–Fe 153 to 176°)", "O2, O4, O11 and O14": "1 Mo at 1.72 to 1.75 Å and 1 Mg at 2.00 to 2.09 Å", "O3": "1 V at 1.76 Å, 1 Fe at 2.00 Å and 1 Mg at 2.07 Å", "O5": "1 V at 1.70 Å and 1 Fe at 1.94 Å (V–O–Fe 147°)", "O6": "1 V at 1.61 Å", "O7": "2 Mo at 1.87 Å (154° apart)", "O8": "1 Mo at 1.82 Å and 1 V at 1.85 Å (Mo–O–V 154°)", "O9": "1 Mo at 1.69 Å", "O12": "1 Mo at 1.80 Å, 1 Fe at 2.04 Å and 1 Mg at 2.09 Å"}, "shortest_distances_of_other_pairs_Å": {"Mg–Fe": 3.14, "Fe–V": 3.34, "Mg–Mo": 3.39, "Mg–V": 3.52, "V–Mo": 3.58, "Fe–Mo": 3.6, "Mo–Mo": 3.64}, "lowest_mixture_of_other_formulas": [{"formula": "MgMoO4", "space_group": "C2/m", "share_of_atoms": 0.3, "formation_energy_eV_per_atom": -2.399, "structure_is_from": "the Materials Project"}, {"formula": "MoO3", "space_group": "P2_1/c", "share_of_atoms": 0.25, "formation_energy_eV_per_atom": -1.901, "structure_is_from": "the Materials Project"}, {"formula": "Fe2V4O13", "space_group": "P2_1/c", "share_of_atoms": 0.237, "formation_energy_eV_per_atom": -2.169, "structure_is_from": "the Materials Project"}, {"formula": "Fe2Mo3O12", "space_group": "Pbcn", "share_of_atoms": 0.212, "formation_energy_eV_per_atom": -1.854, "structure_is_from": "the Materials Project"}], "energy_above_that_mixture_meV_per_atom": 16}, "structure": {"cell": {"a": 8.323, "b": 8.997, "c": 8.534, "beta": 112.7}, "sites": [["Mg", "2a", 0.25, 0.0021, 0.4305], ["Fe", "2a", 0.2361, 0.0052, 0.0573], ["V", "2a", 0.1171, 0.6456, 0.9025], ["Mo", "2a", 0.0461, 0.627, 0.365], ["Mo", "2a", 0.3853, 0.3629, 0.6004], ["Mo", "2a", 0.4478, 0.3864, 0.1384], ["O", "2a", 0.0565, 0.0961, 0.8541], ["O", "2a", 0.1023, 0.086, 0.5463], ["O", "2a", 0.0964, 0.0754, 0.1888], ["O", "2a", 0.1163, 0.8088, 0.4001], ["O", "2a", 0.1268, 0.8112, 0.0018], ["O", "2a", 0.1899, 0.667, 0.7548], ["O", "2a", 0.2355, 0.4971, 0.4439], ["O", "2a", 0.262, 0.5124, 0.0582], ["O", "2a", 0.3048, 0.3281, 0.7513], ["O", "2a", 0.3757, 0.2015, 0.1019], ["O", "2a", 0.3879, 0.1974, 0.4989], ["O", "2a", 0.3972, 0.9339, 0.2929], ["O", "2a", 0.4021, 0.9356, 0.951], ["O", "2a", 0.4537, 0.916, 0.6428]], "relaxed_in": "r²SCAN+U (U = 2.5 eV on Fe, 1 eV on V and 2.7 eV on Mo)", "before_relaxation": {"source": "a calculated one from the Materials Project", "space_group": "P2_1", "cell": {"a": 8.426, "b": 9.112, "c": 8.736, "beta": 112.53}, "sites": [["Mg", "2a", 0.2461, 0, 0.4291], ["Fe", "2a", 0.2389, 0.0048, 0.0613], ["V", "2a", 0.1156, 0.647, 0.9088], ["Mo", "2a", 0.0451, 0.6222, 0.3571], ["Mo", "2a", 0.3828, 0.3633, 0.5977], ["Mo", "2a", 0.4499, 0.3868, 0.14], ["O", "2a", 0.059, 0.0932, 0.8603], ["O", "2a", 0.0993, 0.0764, 0.5505], ["O", "2a", 0.0998, 0.0772, 0.1898], ["O", "2a", 0.1131, 0.8053, 0.3927], ["O", "2a", 0.1268, 0.8129, 0.0095], ["O", "2a", 0.1907, 0.672, 0.7634], ["O", "2a", 0.237, 0.4949, 0.4352], ["O", "2a", 0.2652, 0.5155, 0.0636], ["O", "2a", 0.2953, 0.3334, 0.744], ["O", "2a", 0.3744, 0.2021, 0.1006], ["O", "2a", 0.387, 0.1934, 0.5043], ["O", "2a", 0.3993, 0.9339, 0.2945], ["O", "2a", 0.4028, 0.9348, 0.9538], ["O", "2a", 0.4471, 0.912, 0.6423]]}}, "notes_on_the_results": {"notes": ["Through its 6 O, Mg shares an edge with 1 Fe, and corners with 1 V and 5 Mo. Through its 6 O, Fe shares an edge with 1 Mg, and corners with 2 V and 4 Mo. Through its 4 O, V shares corners with 1 Mg, 2 Fe and 1 Mo. Through their 4 O, Mo1 and Mo2 each share corners with 2 Mg, 1 Fe and 1 Mo (Mo–O–Mo 154°). Through its 4 O, Mo3 shares corners with 1 Mg, 2 Fe and 1 V.", "The formation energy is relative to hcp Mg, Fe's fitted energy, V's fitted energy, Mo's fitted energy and O₂'s fitted energy.", "The MoO₃ in the mixture lies 29 meV per atom below a measured form, which is in space group Pnma (COD 9014987).", "Occupations of the d shells' natural orbitals, out of 1 for each spin, with U = 2.5 eV on Fe and 2.7 eV on Mo and 1 eV on V: Fe, majority 0.99 × 3, 0.98 × 2 and minority 0.24, 0.22, 0.11, 0.09, 0.07; V, majority 0.38, 0.35, 0.32, 0.30, 0.28 and minority 0.38, 0.34, 0.31, 0.30, 0.28; Mo1, 0.41 × 2, 0.39, 0.38, 0.37 in both spins; Mo2, 0.42, 0.41, 0.39, 0.38, 0.37 in both spins. Other sites are left out.", "The band gap is indirect, from the zone-boundary point k = (0, 0.5, 0) to the zone-boundary point k = (0.5, 0, 0). The least direct gap lies at the zone-boundary point k = (0.5, 0, 0). Here k is in the reciprocal axes of the conventional cell."]}, "run_times": {"relaxation_and_ground_state": ["The learned potential PET-OMat, first guess at the structure, which DFT may not use (40 atoms): 18 s on 4 vCPUs (AMD EPYC).", "r²SCAN+U single point, 14 runs: from 38 s (40 atoms, 16 k-points, spin-polarised, light settings) to 3.0 min (40 atoms, 72 k-points, spin-polarised) on 4 vCPUs, summing to 20 min.", "r²SCAN+U single point (80 atoms, 12 k-points, spin-polarised, light settings): 48 s on 16 vCPUs (AMD EPYC).", "r²SCAN+U single point (40 atoms, 72 k-points, spin-polarised): 6 s on one H100 GPU.", "r²SCAN+U relaxation (40 atoms, 16 k-points, spin-polarised, 6 steps): 29 s on 16 vCPUs (AMD EPYC 9R45).", "r²SCAN+U single point with band energies, 2 runs (40 atoms, 72 k-points, spin-polarised): 1.9 min (bands at 69 k-points) and 3.2 min (bands at 96 k-points) on 16 vCPUs (AMD EPYC).", "r²SCAN+U single point with band energies (40 atoms, 72 k-points, bands at 15 k-points, spin-polarised): 6 s on one H100 GPU.", "Together these used 3.0 vCPU-hours and 12 s of an H100."]}}